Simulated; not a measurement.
{"series": "K in conducting nitrides, on a metal's site", "what_changes": "the host", "about": "These values are gathered from the members' own records, and the series may have further members that aren't given here. A pair of members is compared in the methods that have both. The methods disagree on it if two put it in opposite orders, each by more than any stated margin, and it's otherwise too close to tell if one is within that margin. Signs are counted likewise. A percentage is null where the mean size is within the margin. Agreement between methods doesn't show that they're right.", "quantities": [{"quantity": "the solution energy from the guest's element, with the replaced atom going to its own pure element, in eV", "methods_and_checks": ["Calculated in the DFT code at 0 K, at r²SCAN's structures, which began from a learned potential's search. The other methods are single points. These solution energies haven't been checked against measurements."], "members": [{"member": "TiN (Ti site)", "r²SCAN": 6.87, "PBEsol": 7.13, "RPBE": 6.85, "optB86b-vdW": 6.8}, {"member": "Ti₂AlN (Al site)", "r²SCAN": 5.65, "PBEsol": 5.24, "RPBE": 5.51, "optB86b-vdW": 5.14}, {"member": "Ti₂AlN (Ti site)", "r²SCAN": 6.0, "PBEsol": 6.03, "RPBE": 5.89, "optB86b-vdW": 5.73}, {"member": "Ti₂N (Ti site)", "r²SCAN": 6.81, "PBEsol": 6.84, "RPBE": 6.71, "optB86b-vdW": 6.55}, {"member": "ordered Ti₂CN (Ti site)", "note": "Its own record lists a doubt.", "r²SCAN": 8.92, "PBEsol": 9.05, "RPBE": 8.82, "optB86b-vdW": 8.7}, {"member": "V₂N (V site)", "r²SCAN": 7.18, "PBEsol": 7.15, "RPBE": 7.15, "optB86b-vdW": 6.85}, {"member": "hexagonal VN (V site)", "note": "Its own record lists a doubt.", "r²SCAN": 9.92, "PBEsol": 9.98, "RPBE": 9.66, "optB86b-vdW": 9.64}, {"member": "ZrN (Zr site)", "r²SCAN": 4.22, "PBEsol": 4.77, "RPBE": 4.54, "optB86b-vdW": 4.42}, {"member": "Nb₂N (Nb site)", "r²SCAN": 5.28, "PBEsol": 5.34, "RPBE": 5.44, "optB86b-vdW": 5.1}, {"member": "Nb₄N₃ (Nb site)", "r²SCAN": 4.07, "PBEsol": 4.43, "RPBE": 4.38, "optB86b-vdW": 4.09}, {"member": "hexagonal NbN (Nb site)", "note": "Its own record lists a doubt.", "r²SCAN": 6.69, "PBEsol": 6.58, "RPBE": 6.67, "optB86b-vdW": 6.42}, {"member": "orthorhombic MoN (Mo site)", "note": "Its own record lists a doubt.", "r²SCAN": 4.28, "PBEsol": 4.24, "RPBE": 4.27, "optB86b-vdW": 4.02}, {"member": "tetragonal Mo₂N (Mo site)", "note": "Its own record lists a doubt.", "r²SCAN": 2.87, "PBEsol": 3.21, "RPBE": 3.15, "optB86b-vdW": 2.92}, {"member": "HfN (Hf site)", "r²SCAN": 3.66, "PBEsol": 4.21, "RPBE": 3.88, "optB86b-vdW": 3.84}, {"member": "Ta₂N (Ta site)", "r²SCAN": 5.39, "PBEsol": 5.32, "RPBE": 5.44, "optB86b-vdW": 5.09}, {"member": "Ta₄N₅ (Ta site)", "r²SCAN": 5.11, "PBEsol": 5.6, "RPBE": 5.27, "optB86b-vdW": 5.21}, {"member": "Ta₅N₆ (Ta site)", "note": "Its own record lists a doubt.", "r²SCAN": 3.58, "PBEsol": 4.04, "RPBE": 3.8, "optB86b-vdW": 3.7}, {"member": "ordered Ta₄N₃ (Ta site)", "note": "Its own record lists a doubt.", "r²SCAN": 3.44, "PBEsol": 3.84, "RPBE": 3.71, "optB86b-vdW": 3.47}, {"member": "ε-TaN (Ta site)", "note": "Its own record lists a doubt.", "r²SCAN": 5.27, "PBEsol": 4.98, "RPBE": 5.18, "optB86b-vdW": 4.84}, {"member": "θ-TaN (Ta site)", "note": "Its own record lists a doubt.", "r²SCAN": 7.05, "PBEsol": 7.0, "RPBE": 6.96, "optB86b-vdW": 6.81}, {"member": "NbO-type WN (W site)", "r²SCAN": 7.59, "PBEsol": 7.69, "RPBE": 7.53, "optB86b-vdW": 7.3}, {"member": "tetragonal W₂N (W site)", "note": "Its own record lists a doubt.", "r²SCAN": 3.02, "PBEsol": 2.95, "RPBE": 3.08, "optB86b-vdW": 2.76}], "agreement": {"margin": 0.05, "all methods": {"on_each_member's_sign": {"agree": 22, "disagree": 0}, "on_each_pair's_order": {"agree": 215, "disagree": 10, "too_close_to_tell": 6}}, "PBEsol against r²SCAN": {"on_each_member's_sign": {"agree": 22, "disagree": 0}, "on_each_pair's_order": {"agree": 217, "disagree": 10, "too_close_to_tell": 4}, "mean_difference": 0.125, "mean_absolute_difference_as_percent_of_the_mean_size": 4.0, "mean_absolute_difference_in_changes_between_members_as_percent_of_their_mean_size": 14.1}, "RPBE against r²SCAN": {"on_each_member's_sign": {"agree": 22, "disagree": 0}, "on_each_pair's_order": {"agree": 224, "disagree": 4, "too_close_to_tell": 3}, "mean_difference": 0.0464, "mean_absolute_difference_as_percent_of_the_mean_size": 2.5, "mean_absolute_difference_in_changes_between_members_as_percent_of_their_mean_size": 8.9}, "optB86b-vdW against r²SCAN": {"on_each_member's_sign": {"agree": 22, "disagree": 0}, "on_each_pair's_order": {"agree": 217, "disagree": 7, "too_close_to_tell": 7}, "mean_difference": -0.158, "mean_absolute_difference_as_percent_of_the_mean_size": 4.0, "mean_absolute_difference_in_changes_between_members_as_percent_of_their_mean_size": 10.4}}}, {"quantity": "the migration barrier of the guest and a vacancy as a pair, along the easiest direction, in eV"}, {"quantity": "the activation energy at a fixed concentration of vacancies, in eV"}, {"quantity": "the binding energy of the lowest pair of the guest and a vacancy, positive where they attract, in eV"}]}